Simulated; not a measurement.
{"material": "amorphous Ge₂₈S₅₂Se₂₀", "family": "infrared chalcogenide glasses", "design": {"base": "S", "second": "Ge", "second_percent": 28, "third": "Se", "third_percent": 20, "fourth": null, "fourth_percent": 0}, "nominal_atomic_percent": {"Ge": 28.0, "S": 52.0, "Se": 20.0}, "method": "A learned potential (a NEP) cooled 6 melts of about 100 atoms (starting temperature 1200 K) at 0.7 K/ps, under 0.3 GPa, and another, PET-MAD, annealed them. r²SCAN+rVV10 then relaxed each glass's atoms and volume at 0 K. The melts were cooled under a load, which was chosen to bring six trial glasses near their measured densities. So fast a quench leaves more disorder than a real glass has, and the composition may really crystallise or unmix. VASP then calculated the cells in r²SCAN+rVV10 at one k-point, without spin. A cell counts as relaxed if no force is over 0.15 eV/Å. A learned potential proposes how the ions follow a strain or a field, and directions in which it slides are pinned. That can leave one cell's modulus a fifth too high. The moduli are Voigt's averages, an upper bound. Neighbours are counted within 0.4 Å of the sum of their covalent radii but not across four-membered rings, and their means are over the atoms. The mean bond length averages each kind of bond's median. The formation energy is from the elements' crystals and molecules, whose runs had their own cutoff and k-meshes, with no correction. The electrons' responses are plain r²SCAN's. The spectrum is of independent electrons on a finer mesh, with the empty bands raised by HSE06's shift. Tauc's line is fitted where α is 100,000 to 400,000 per cm. The index is at 1550 nm, from that spectrum alone. The index leaves out the defects' absorption, below the Tauc gap or under 0.25 eV in r²SCAN. A nearly gapless cell's index can be a fifth from the others'.", "check_against_measurements": {"summary": "Against measurements on chalcogenide films and glasses, this method's mean error, and its root-mean-square error in a change, were: density 3% low and 4% (32 cases, and 1 with no value); Young's modulus 14% low and 20% (32 cases); index 7% high and 11% (18 cases); dielectric constant κ 4% high and 24% (8 cases, and 2 with no value); Tauc gap 22% low and 29% (27 cases). Over amorphous materials of all sorts, they were 1% high and 2% for 50 bond lengths, and 1% high and 13% for 53 coordination numbers. Between like materials the Tauc gap did no better than predicting no change. There were too few cases to judge dielectric constant κ. No formation energy or thermal conductivity was compared.", "properties": {"density": {"bar": "met", "least_change_taken_as_resolved": "10%"}, "Young's modulus": {"bar": "missed, with an error in a change of 20%, against a bar of 13% and 44% for predicting no change", "least_change_taken_as_resolved": "22%"}, "refractive index": {"bar": "missed, with an error in a change of 11%, against a bar of 3.5% and 22% for predicting no change", "least_change_taken_as_resolved": "13%"}, "mean bond length": {"bar": "missed, with an error in a change of 2.7% among films, against a bar of 2% and 22% for predicting no change", "least_change_taken_as_resolved": "4%"}, "mean coordination number": {"bar": "missed, with an error in a change of 13% (15% among films), against a bar of 10% and 69% for predicting no change", "least_change_taken_as_resolved": "17%"}}, "failed": {"Tauc gap, between like materials": "an error in a change of 29%, against a bar of 9% and 24% for predicting no change"}}, "remarks": ["Tauc's line is fitted to the cells' mean r²SCAN spectrum of independent electrons, raised by that much, where α is 100,000 to 400,000 cm⁻¹."], "density_g_per_cm3": {"mean": 3.051, "standard_error": 0.022, "cells": 6}, "youngs_modulus_gpa": {"mean": 14.322, "standard_error": 0.897, "cells": 6}, "refractive_index": {"mean": 2.149, "standard_error": 0.02, "cells": 4}, "static_dielectric_constant": {"mean": 6.327, "standard_error": 0.284, "cells": 4}, "tauc_gap_ev": {"mean": 2.226, "standard_error": 0.04, "cells": 4}, "mean_coordination": {"mean": 2.56, "standard_error": 0.0, "cells": 6}, "mean_bond_length_angstrom": {"mean": 2.259, "standard_error": 0.001, "cells": 6}, "formation_energy_ev_per_atom": {"mean": -0.218, "standard_error": 0.003, "cells": 6}, "reuss_lower_bound_on_youngs_modulus_gpa": 11.869, "neighbours": {"Ge": {"S": {"number": 3.036, "median_distance_angstrom": 2.239}, "Se": {"number": 0.952, "median_distance_angstrom": 2.373}}, "S": {"Ge": {"number": 1.635, "median_distance_angstrom": 2.239}, "S": {"number": 0.218, "median_distance_angstrom": 2.04}, "Se": {"number": 0.154, "median_distance_angstrom": 2.21}}, "Se": {"Ge": {"number": 1.333, "median_distance_angstrom": 2.373}, "S": {"number": 0.4, "median_distance_angstrom": 2.21}, "Se": {"number": 0.267, "median_distance_angstrom": 2.346}}}, "spectrum": {"note": "Near and below the gap it includes the defect states that so fast a quench leaves.", "photon_energy_ev": [1.2, 1.7, 2.2, 2.7, 3.2, 3.7, 4.2, 4.7, 5.2], "epsilon_2": [0.0, 0.0, 0.246, 0.498, 1.354, 2.712, 3.801, 4.041, 4.352]}, "notes_on_the_results": {"remarks": ["HSE06's highest filled and lowest empty levels at Γ, which may be a defect's, lie 2.55, 2.70, 2.49, 1.83 eV apart in the cells. It puts the six levels on each side of the gap 0.70 eV further apart, on average, than r²SCAN does.", "The cells' own indices are 2.127, 2.108, 2.161, 2.200, and those cells' mean density is 3.046 g/cm³."]}, "run_times": ["melt and quench on a learned NEP in LAMMPS, and an anneal on PET-MAD-S 1.6, 6 runs (100 atoms): 1,096 to 1,545 s each on 4 vCPUs (AMD EPYC).", "r²SCAN+rVV10 relaxation in VASP, 6 runs (100 atoms): 258 to 1,196 s each on 16 vCPUs (AMD EPYC, Intel Xeon).", "r²SCAN response to a field in VASP, 4 runs (100 atoms): 1,238 to 3,113 s each on 16 vCPUs (AMD EPYC, Intel Xeon).", "r²SCAN+rVV10 force constants in VASP, 4 runs (100 atoms): 460 to 1,456 s each on 16 vCPUs (AMD EPYC, Intel Xeon).", "r²SCAN+rVV10 elastic constants in VASP, 6 runs (100 atoms): 775 to 1,374 s each on 16 vCPUs (AMD EPYC, Intel Xeon).", "HSE06 levels in VASP, 4 runs (100 atoms): 206 to 233 s each on 16 vCPUs (AMD EPYC, Intel Xeon).", "r²SCAN optical spectrum in VASP, 4 runs (100 atoms): 501 to 783 s each on 16 vCPUs (AMD EPYC, Intel Xeon)."]}